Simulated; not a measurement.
{"formula": "InN", "crystal": "InN", "space_group": "P6_3mc", "property": "how much a point defect lowers the lattice thermal conductivity", "of": {"defect": "H between the atoms", "charge": 1, "unpaired_electrons": 0, "masses_amu": {"H": 1.0}, "1e20_per_cm3_as_percent_of_the_atoms": 0.16}, "series": ["Defects between the atoms in InN, at a charge of +1, as scatterers of heat", "H between the atoms in InN, at each charge, as a scatterer of heat", "H between the atoms in different crystals, at a charge of +1, as a scatterer of heat"], "method": {"programs": "VASP 6.6.1 for the forces, phono3py 4.13 for three-phonon scattering and the Boltzmann equation, FourPhonon 1.3 for four-phonon scattering, and our own scripts for the sum over the three lowest branches, isotope scattering (by Tamura's formula), relaxations, force constants and T-matrix", "steps": ["The defect's spin and starting structure were taken from a separate search of ours in VASP, among several structures. By that search's energies in r²SCAN, set against HSE06's band edges, this is its stable charge for Fermi levels from 0 to 0.67 eV above the valence-band top, in a gap of 0.68 eV.", "It was relaxed in r²SCAN in supercells of 72 and 192 sites, and from r²SCAN's structure in HSE06 and in PBEsol in 72, each at that method's own lattice constants, in a uniform background charge. Since one k-point can distort a defect in the small supercell, r²SCAN relaxed it there with 3 symmetric ones, and the force that one alone then leaves was taken out of the other two methods' relaxations. Its distances and stretching constants are given for the large supercell in r²SCAN, and for the small one in the other two.", "In each of those, force constants were calculated for the guest and its first neighbours, and for any far-moved or spin-bearing atoms and their neighbours, by moves of ±0.02 Å, with symmetry used for equivalent atoms. In r²SCAN's small supercell that was done for the nearest 18 atoms, out to about the second neighbours, and every method takes the outer ones' part from there. HSE06 and PBEsol take the change from the small supercell to the large one from r²SCAN. Further out, to about 10 Å, the change in the force constants comes from the defect's strain and the pure crystal's third-order constants.", "Each phonon's rate of scattering is the T-matrix's, which holds to all orders for one defect in an endless crystal (after Mingo and others, 2010). It's averaged over the defect's orientations, multiplied by the concentration, and added to the phonon's other rates. A rate that is given for a frequency is a weighted mean over the phonons within about 12% of it, each scaled to it as the fourth power (or within about 20% and as the square, for the pure crystal's). So near a sharp resonance it can be far from the rate at that very frequency. Mass and bonds interfere, so their separate parts don't add up to the whole. A resonance here is a frequency at which one scattering channel's phase shift rises through an odd multiple of π/2, where that channel scatters as strongly as it can. It may be sharp or very broad, and is counted only if the shift goes on by at least 0.1π before it falls back. The shifts are found with the crystal's spectrum smoothed over about 0.2% of its highest frequency, so a resonance that needs a sharper feature of that spectrum, such as a flat band's edge, isn't counted. In 200 tests on coarser grids of frequencies and wavevectors, 96% gave the same result within 3%. In the others the lowest resonance moved by up to 60%, or was found on only one grid.", "The pure crystal was relaxed in each method, at 0 K and with no thermal expansion. HSE06's was relaxed in r²SCAN with the hybrid's change in the forces and stress added, as found in a supercell of 72 atoms.", "Its harmonic force constants come from moving each atom by ±0.02 Å, in r²SCAN in a supercell of 192 atoms. HSE06's and PBEsol's are those, plus the method's own difference from r²SCAN in 72 atoms. Each supercell has one k-point, away from Γ, and a cutoff of 420 eV. The dipoles' long-range part has VASP's Born charges in PBEsol, and the electronic permittivity in HSE06 from our DFT code. It's multiplied by 1.08 in HSE06 and 0.89 in PBEsol, as fitted to their distant force constants.", "Its third- and fourth-order constants were fitted to the forces in small, randomly shaken supercells, in r²SCAN and in PBEsol. HSE06 has no fit of its own. It takes r²SCAN's, with the third order multiplied by 1.02, the ratio of the two methods' cubic forces in one shaken supercell.", "The conductivity is the lattice's alone, with three-phonon, four-phonon and natural isotope scattering, and is a mean over directions unless one is named. Relaxation times were summed over a mesh of 10,625 wavevectors, except in the three lowest branches, which our own script summed over 6,000 distinct ones that crowd towards Γ. There the three- and four-phonon rates are interpolated, with the three-phonon ones near Γ calculated on meshes two and four times as fine. For longer waves than were calculated, both are taken to fall as the square of the frequency. What the full solution of the Boltzmann equation adds to the relaxation times' result was taken from a mesh of 2,025 wavevectors, and the tunnelling between branches was added."], "known_error": "This method missed our pass mark against measurements at 300 K. For 11 impurities that give few free carriers, r²SCAN's added thermal resistivity is typically off by a factor of 1.6, either way, where the mark was 1.5. The worst three are off by 2.5 to 3, and the conductivity itself typically by 22%. Of 21 pairs of their samples that differ clearly, 15 are in the right order. A twelfth impurity gave no result. No interstitial is in that check. It's much worse for dopants that give free carriers. For five in Si, 3C-SiC and GaN, the measured added resistivity is typically four times r²SCAN's, and can be far more, probably because the carriers' own scattering is left out. So these values aren't those of a crystal with that many free carriers. The change in the force constants is cut off beyond the nearest atoms, in every method alike. Against r²SCAN's own forces for a frozen sound wave, on ten dopants, that put the bonds' part of the scattering off by about 10% in the middle of the acoustic band, and by a typical factor of 1.5 (2.7 at worst) at the lowest frequencies tested, either way. Against published calculations of 12 defects, r²SCAN's added resistivity is within 40% for nine. For three shallow dopants it's about two to four times smaller than theirs, which we haven't explained."}, "results": {"r²SCAN": {"mean_conductivity_at_300_K_without_free_carriers_W_per_m_K": {"pure": 114, "1e17 per cm³": 114, "1e18 per cm³": 112, "1e19 per cm³": 101, "1e20 per cm³": 60.3, "1e21 per cm³": 21.9}, "defects_per_cm3_that_lower_it_by": {"a tenth": 8.9e+18, "half": 1.2e+20}, "with_1e20_defects_per_cm3": {"fall_at_300_K_percent": 47, "added_thermal_resistivity_at_300_K_m_K_per_kW": 7.8, "conductivity_at_300_K_with_part_of_the_scattering_W_per_m_K": {"the change of the bonds alone, as if the guest had no mass": 60.6}, "other_conductivities_W_per_m_K": {"across c, at 300 K": {"pure": 111, "with_defects": 57.6}, "along c, at 300 K": {"pure": 120, "with_defects": 65.6}, "at 200 K": {"pure": 196, "with_defects": 83.6}, "at 400 K": {"pure": 78.2, "with_defects": 47.4}, "at 600 K": {"pure": 46.4, "with_defects": 32.9}, "with boundaries that limit free paths to 20 nm, at 300 K": {"pure": 12.7, "with_defects": 10.1}, "with boundaries that limit free paths to 100 nm, at 300 K": {"pure": 35.3, "with_defects": 22.4}, "with boundaries that limit free paths to 1000 nm, at 300 K": {"pure": 80.0, "with_defects": 41.2}}, "below_which_half_of_the_heat_is_carried_by_relaxation_times_at_300_K": {"frequency_THz": {"pure": 2.7}, "free_path_nm": {"pure": 260}}, "mean_scattering_rates_of_phonons_at_300_K_per_ns": {"0.5 THz": {"by_the_defects": 0.014, "by_their_bonds_alone": 0.014, "in_the_pure_crystal": 1.4}, "1 THz": {"by_the_defects": 0.28, "by_their_bonds_alone": 0.27, "in_the_pure_crystal": 3.0}, "1.5 THz": {"by_the_defects": 2.3, "by_their_bonds_alone": 2.3, "in_the_pure_crystal": 5.3}, "2 THz": {"by_the_defects": 22, "by_their_bonds_alone": 21, "in_the_pure_crystal": 11}, "3 THz": {"by_the_defects": 43, "by_their_bonds_alone": 42, "in_the_pure_crystal": 38}, "4 THz": {"by_the_defects": 31, "by_their_bonds_alone": 30, "in_the_pure_crystal": 25}}}, "lowest_resonance": {"frequency_THz": 2.4}, "the_guest's_neighbours": [{"to": "1 N", "distance_Å": 1.03, "stretching_constant_eV_per_Å2": 36.0}, {"to": "2 In", "distance_Å": 2.27, "stretching_constant_eV_per_Å2": 2.8}, {"to": "1 In", "distance_Å": 2.29, "stretching_constant_eV_per_Å2": 2.7}, {"to": "2 N", "distance_Å": 2.63, "stretching_constant_eV_per_Å2": -0.2}], "principal_stiffnesses_against_moving_that_atom_alone_eV_per_Å2": {"H": [2.5, 2.6, 36.2]}}, "HSE06": {"mean_conductivity_at_300_K_without_free_carriers_W_per_m_K": {"pure": 128, "1e17 per cm³": 128, "1e18 per cm³": 126, "1e19 per cm³": 112, "1e20 per cm³": 64.9, "1e21 per cm³": 23.8}, "defects_per_cm3_that_lower_it_by": {"a tenth": 7.7e+18, "half": 1e+20}, "with_1e20_defects_per_cm3": {"fall_at_300_K_percent": 49, "added_thermal_resistivity_at_300_K_m_K_per_kW": 7.6, "conductivity_at_300_K_with_part_of_the_scattering_W_per_m_K": {"the change of the bonds alone, as if the guest had no mass": 65.2}, "other_conductivities_W_per_m_K": {"across c, at 300 K": {"pure": 126, "with_defects": 62.4}, "along c, at 300 K": {"pure": 132, "with_defects": 69.9}, "at 200 K": {"pure": 221, "with_defects": 90.2}, "at 400 K": {"pure": 87.6, "with_defects": 51.1}, "at 600 K": {"pure": 52.0, "with_defects": 35.8}, "with boundaries that limit free paths to 20 nm, at 300 K": {"pure": 13.3, "with_defects": 10.5}, "with boundaries that limit free paths to 100 nm, at 300 K": {"pure": 37.6, "with_defects": 23.1}, "with boundaries that limit free paths to 1000 nm, at 300 K": {"pure": 87.7, "with_defects": 42.9}}, "below_which_half_of_the_heat_is_carried_by_relaxation_times_at_300_K": {"frequency_THz": {"pure": 2.8}, "free_path_nm": {"pure": 280}}, "mean_scattering_rates_of_phonons_at_300_K_per_ns": {"0.5 THz": {"by_the_defects": 0.013, "by_their_bonds_alone": 0.013, "in_the_pure_crystal": 1.1}, "1 THz": {"by_the_defects": 0.25, "by_their_bonds_alone": 0.25, "in_the_pure_crystal": 2.6}, "1.5 THz": {"by_the_defects": 2.0, "by_their_bonds_alone": 2.0, "in_the_pure_crystal": 4.8}, "2 THz": {"by_the_defects": 18, "by_their_bonds_alone": 17, "in_the_pure_crystal": 9.6}, "3 THz": {"by_the_defects": 45, "by_their_bonds_alone": 45, "in_the_pure_crystal": 38}, "4 THz": {"by_the_defects": 34, "by_their_bonds_alone": 34, "in_the_pure_crystal": 25}}}, "lowest_resonance": {"frequency_THz": 2.4}, "the_guest's_neighbours": [{"to": "1 N", "distance_Å": 1.03, "stretching_constant_eV_per_Å2": 36.0}, {"to": "3 In", "distance_Å": 2.27, "stretching_constant_eV_per_Å2": 2.9}, {"to": "2 N", "distance_Å": 2.63, "stretching_constant_eV_per_Å2": -0.2}], "principal_stiffnesses_against_moving_that_atom_alone_eV_per_Å2": {"H": [2.6, 2.6, 37.4]}}, "PBEsol": {"mean_conductivity_at_300_K_without_free_carriers_W_per_m_K": {"pure": 109, "1e17 per cm³": 109, "1e18 per cm³": 107, "1e19 per cm³": 96.4, "1e20 per cm³": 56.9, "1e21 per cm³": 20.2}, "defects_per_cm3_that_lower_it_by": {"a tenth": 8.6e+18, "half": 1.1e+20}, "with_1e20_defects_per_cm3": {"fall_at_300_K_percent": 48, "added_thermal_resistivity_at_300_K_m_K_per_kW": 8.4, "conductivity_at_300_K_with_part_of_the_scattering_W_per_m_K": {"the change of the bonds alone, as if the guest had no mass": 57.1}, "other_conductivities_W_per_m_K": {"across c, at 300 K": {"pure": 106, "with_defects": 54.0}, "along c, at 300 K": {"pure": 115, "with_defects": 62.5}, "at 200 K": {"pure": 188, "with_defects": 78.7}, "at 400 K": {"pure": 74.4, "with_defects": 44.7}, "at 600 K": {"pure": 43.9, "with_defects": 31.0}, "with boundaries that limit free paths to 20 nm, at 300 K": {"pure": 12.3, "with_defects": 9.72}, "with boundaries that limit free paths to 100 nm, at 300 K": {"pure": 33.9, "with_defects": 21.3}, "with boundaries that limit free paths to 1000 nm, at 300 K": {"pure": 76.4, "with_defects": 39.0}}, "below_which_half_of_the_heat_is_carried_by_relaxation_times_at_300_K": {"frequency_THz": {"pure": 2.6}, "free_path_nm": {"pure": 280}}, "mean_scattering_rates_of_phonons_at_300_K_per_ns": {"0.5 THz": {"by_the_defects": 0.018, "by_their_bonds_alone": 0.018, "in_the_pure_crystal": 1.4}, "1 THz": {"by_the_defects": 0.36, "by_their_bonds_alone": 0.36, "in_the_pure_crystal": 3.1}, "1.5 THz": {"by_the_defects": 3.2, "by_their_bonds_alone": 3.1, "in_the_pure_crystal": 5.5}, "2 THz": {"by_the_defects": 32, "by_their_bonds_alone": 30, "in_the_pure_crystal": 11}, "3 THz": {"by_the_defects": 42, "by_their_bonds_alone": 41, "in_the_pure_crystal": 37}, "4 THz": {"by_the_defects": 29, "by_their_bonds_alone": 29, "in_the_pure_crystal": 23}}}, "lowest_resonance": {"frequency_THz": 2.3}, "the_guest's_neighbours": [{"to": "1 N", "distance_Å": 1.05, "stretching_constant_eV_per_Å2": 31.8}, {"to": "3 In", "distance_Å": 2.28, "stretching_constant_eV_per_Å2": 2.7}, {"to": "2 N", "distance_Å": 2.61, "stretching_constant_eV_per_Å2": -0.2}], "principal_stiffnesses_against_moving_that_atom_alone_eV_per_Å2": {"H": [2.4, 2.5, 33.0]}}}, "agreement": "At 300 K, 1e20 of these defects per cm³ lower the mean conductivity by 47% in r²SCAN, 49% in HSE06 and 48% in PBEsol. So the methods agree closely on the added resistivity, whose largest value is 1.11 times the smallest. The lowest resonance is at 2.4 THz in r²SCAN, 2.4 THz in HSE06 and 2.3 THz in PBEsol.", "structure": {"host": {"cell_in_Å": {"r²SCAN": {"a": 3.552, "c": 5.729}, "HSE06": {"a": 3.541, "c": 5.712}, "PBEsol": {"a": 3.538, "c": 5.716}}, "sites_in_r²SCAN": [["In", "2b", 0.3333, 0.6667, -0.0022], ["N", "2b", 0.3333, 0.6667, 0.3772]], "starting_structure": "a measured one from the Crystallography Open Database"}, "the_guest's_place_in_r²SCAN_as_fractions_of_the_cell": [0.712, 0.856, 0.306], "nearby_atoms_in_r²SCAN_in_Å_from_the_guest_with_x_along_a_and_y_in_the_plane_of_a_and_b": [["H", 0.0, 0.0, 0.0], ["N", -0.85, -0.49, 0.35], ["In", 0.86, -1.73, 1.19], ["In", -1.07, 1.61, 1.19], ["In", -1.06, -0.61, -1.94], ["N", 2.53, -0.6, 0.42], ["N", 0.75, 2.48, 0.42], ["N", 0.76, -1.62, -2.47], ["N", -1.02, 1.47, -2.47], ["In", 2.53, 1.46, 1.12], ["In", 2.54, -0.59, -1.77], ["In", 0.76, 2.49, -1.77], ["In", -2.82, -1.63, 1.1], ["N", 0.78, -1.62, 3.32], ["N", -1.01, 1.49, 3.32], ["N", -2.82, 2.52, 0.4], ["N", 0.78, -3.7, 0.4], ["N", 2.53, 1.46, -2.45]]}, "notes": {"on all the methods": ["These values are for this defect alone, spread at random, with no clusters or precipitates. The higher concentrations may be far more than the crystal can dissolve.", "A charged defect comes with free carriers or with other defects that balance its charge, and their own scattering is left out, as is any heat that carriers conduct. For a shallow dopant, the free carriers can scatter more than the dopant does.", "The charge's pull on the ions is included only within the supercell. In 16 tests in r²SCAN, carrying it on to 11 Å by Coulomb's law typically raised the added resistivity by about 10% (from −4 to +21%), so it's probably a little low here, unless other charges screen that pull. The rates at the lowest frequencies typically rose by half, and at most nearly threefold, while some others fell. In 56 more tests it moved the lowest resonance by over 10% in about a tenth, and at most by a factor of two.", "Spin–orbit coupling is left out.", "In r²SCAN, the added resistivity at 1e20 per cm³ changes by 1.9% without the finest mesh of wavevectors, by relaxation times, and by 2.7% if the second neighbours' own force constants come from the strain alone.", "In the small supercell, one k-point leaves a force of up to 0.16 eV/Å in r²SCAN on the structure that was relaxed with several. So the defect feels its periodic images strongly there, and the other methods' differences from r²SCAN are less sure.", "The pure crystal's band gap closes, or nearly so, at Γ in PBEsol. The supercells' k-points avoid Γ, and have a gap.", "The pure crystal's own force constants and scattering rates were calculated once beforehand, in 780 core-hours, which the runs below leave out.", "VASP prints its BRMIX warning once in a charged cell's first, rough run, since that starts from neutral atoms' density. That one is harmless."], "on r²SCAN": ["The guest is held so loosely that it would move by 0.16 Å (root mean square) along its softest direction at 300 K, against 0.07 Å in the pure crystal. Harmonic force constants describe that poorly, so these values are rough."], "on HSE06": ["The guest is held so loosely that it would move by 0.15 Å (root mean square) along its softest direction at 300 K, against 0.07 Å in the pure crystal. Harmonic force constants describe that poorly, so these values are rough."], "on PBEsol": ["The guest is held so loosely that it would move by 0.16 Å (root mean square) along its softest direction at 300 K, against 0.08 Å in the pure crystal. Harmonic force constants describe that poorly, so these values are rough."]}, "run_times": ["r²SCAN relaxation in VASP, 2 runs (73 to 193 atoms): 1,007 to 2,384 s each on 32 vCPUs (Intel Xeon).", "r²SCAN relaxation in VASP (73 atoms): 167 s on 16 vCPUs (Intel Xeon).", "r²SCAN force constants in VASP, 4 runs (73 atoms): 1,363 to 2,918 s each on 16 vCPUs (AMD EPYC, Intel Xeon).", "the change in the force constants, and the supercell's stability, 4 runs: 2 to 3 s each on 4 vCPUs (AMD EPYC, Intel Xeon).", "r²SCAN force constants in VASP, 5 runs (193 atoms): 3,617 to 10,226 s each on 32 vCPUs (AMD EPYC, Intel Xeon).", "the T-matrix, and the Boltzmann equation in phono3py, 3 runs: 162 to 181 s each on 16 vCPUs (AMD EPYC, Intel Xeon).", "the scattering's phase shifts, for any resonances, 3 runs: 42 to 70 s each on 16 vCPUs (AMD EPYC).", "HSE06 relaxation in VASP (73 atoms): 829 s on 32 vCPUs (AMD EPYC).", "HSE06 force constants in VASP, 5 runs (73 atoms): 1,641 to 2,443 s each on 32 vCPUs (AMD EPYC, Intel Xeon).", "PBEsol relaxation in VASP (73 atoms): 260 s on 16 vCPUs (AMD EPYC).", "PBEsol force constants in VASP (73 atoms): 1,281 s on 16 vCPUs (AMD EPYC)."]}